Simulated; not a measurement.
{"formula": "KAmO4", "space_group": "C2/c", "property": "electric field gradients and quadrupole couplings", "method": {"name": "r²SCAN", "program": "dft", "known_error": "In our tests on 74 crystals, none a known magnet or with a U, 83 quadrupole couplings lay typically 10% from the measured ones, but small ones can be far off, and in four salts with nearly degenerate d orbitals Fe's Mössbauer splittings were mostly 1.6 to 3 times too large."}, "notes": ["The gradients are for atoms at rest. Vzz is the tensor's principal value of largest size. A coupling is the size of eQVzz/h, for the isotope's tabulated quadrupole moment Q (Stone, IAEA, INDC(NDS)-0833, 2021). A site's number counts its element's sites in the structure's order.", "Spin–orbit coupling is left out, which can move the gradients at and beside Am. In our tests it moved some heavy elements' by next to nothing, and Bi's in Bi₂Se₃ by over half.", "The gradients are those of the magnetic state, whose order, uneven filling of the orbitals or slight distortion can give a site a gradient or an asymmetry that the structure's symmetry forbids. Where it makes a site's atoms differ, the largest is given. An NQR line leaves out the hyperfine field of that order, which would split it.", "The remaining notes are on the crystal's structure and ground state.", "Rough estimates, from structures that learned potentials relaxed, put some other structures of this formula higher, and DFT didn't calculate them.", "Nearly all the compounds of Am from which the hull is built are copies of like elements' compounds, so a missing competing phase is likelier than usual.", "A partly filled 5f shell has several states in r²SCAN, and a calculation can end in one that is up to 0.1 eV per atom above the lowest, with another gap and another ranking of the magnetic orders. In our tests against measurement, r²SCAN bound trivalent americium too weakly, by about 0.8 eV for each Am atom, and tetravalent by 0.4. So it can make americium divalent where it really isn't.", "r²SCAN puts the filled 5f levels of americium too high and the empty ones too low, so the real gap may be much wider than r²SCAN's, as it was by 1.5 to 2 eV in our tests of three dioxides.", "With spin–orbit coupling a gap in r²SCAN is usually too narrow, so it needn't be nearer the real one than the gap without.", "r²SCAN can choose the wrong magnetic order, or give one to a crystal that really has none."], "caution": "The crystal's structure or ground state is in some doubt; see the notes after the results.", "values": {"sites": {"K": {"Vzz_1e21_V_per_m2": -1.55, "asymmetry": 0.53, "Vzz_axis": "at 60° to its shortest bond (to O)", "isotope": "39K", "quadrupole_coupling_size_MHz": 2.25, "highest_NQR_line_MHz": 1.18}, "Am": {"Vzz_1e21_V_per_m2": null}, "O1": {"Vzz_1e21_V_per_m2": 4.96, "asymmetry": 0.15, "isotope": "17O", "quadrupole_coupling_size_MHz": 3.07, "highest_NQR_line_MHz": 0.918}, "O2": {"Vzz_1e21_V_per_m2": 6.12, "asymmetry": 0.61, "isotope": "17O", "quadrupole_coupling_size_MHz": 3.79, "highest_NQR_line_MHz": 1.07}}}, "structure": {"cell": {"a": 12.598, "b": 5.487, "c": 5.759, "beta": 110.89}, "sites": [["K", "4e", 0, 0.201, 0.25], ["Am", "4c", 0.25, 0.25, 0], ["O", "8f", 0.1151, 0.3877, 0.9414], ["O", "8f", 0.1843, -0.0487, 0.1845]], "relaxed_in": "r²SCAN", "starting_structure": "a guess, made by putting other elements into another crystal's structure, with its cell estimated from like compounds, by learned potentials and a fit to DFT's volumes"}, "ground_state": {"method": "r²SCAN", "program": "dft", "energy_above_hull_meV_per_atom": 88, "magnetic_order": "antiferromagnetic", "kind_of_order_is_decided_in_this_method": false}, "notes_on_the_results": {"notes": ["In 10²¹ V/m², Vzz comes out as +138 (asymmetry 0.27) at Am. That isn't given as a value, since the f shell may be partly filled, and this calculation can't be relied on for which of its orbitals are filled.", "The remaining notes are on the crystal's structure and ground state.", "The ground state's moments on americium are the spins alone, without the orbital moments that spin–orbit coupling brings. The real moments on americium, and their order, may be quite different, or they may vanish.", "The magnetic order is undecided, since the lowest states are too close to rank with confidence."]}, "run_times": {"this_property": ["r²SCAN single point with electric field gradients (24 atoms, 120 k-points, spin-polarised): 74 s on 16 vCPUs (Intel Xeon)."]}}